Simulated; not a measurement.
{"formula": "Ag2BiO3", "space_group": "Pnn2", "property": "Bader charges", "method": {"name": "r²SCAN, with Bader's analysis of the density", "program": "our DFT code", "known_error": "In our tests on over 100 crystals, our DFT code's and VASP's mean charges of an element differed by 0.01 e in the median, and by about 0.3 e at most, in perchlorates, where our DFT code's match a calculation with all the electrons."}, "notes": ["Sites are numbered by element in the order of the structure's list, and are given only where an element's atoms differ by 0.05 e or more.", "A Bader charge is not an oxidation state: in a salt it's usually smaller, and in an alloy it also counts how the atoms share the space.", "Our own script averages the atoms' charges, and gives any maximum of the density on a bond between two like atoms of a non-metal or metalloid to those atoms.", "The values leave out spin–orbit coupling.", "The remaining notes are on the crystal's structure and ground state.", "r²SCAN puts Cu's and Ag's filled d levels too high, so such a compound's gap is typically 0.8 to 1.5 eV too narrow, and can close."], "structure": {"cell": {"a": 6.041, "b": 6.302, "c": 9.595}, "sites": [["Ag", "4c", 0.0278, 0.2532, 0], ["Ag", "4c", 0.2467, 0.0011, 0.2569], ["Bi", "2a", 0, 0, 0.6459], ["Bi", "2b", 0, 0.5, 0.3554], ["O", "4c", 0.1085, 0.7139, 0.5075], ["O", "4c", 0.1738, 0.6844, 0.1968], ["O", "4c", 0.1969, 0.8214, 0.8186]], "relaxed_in": "r²SCAN", "starting_structure": "a measured one from the Crystallography Open Database"}, "values": {"mean_charges_e": {"Ag": 0.56, "Bi": 2.25, "O": -1.12}, "charges_of_unlike_sites_e": {"Bi1": 2.02, "Bi2": 2.47}, "mean_basin_volumes_Å3": {"Ag": 18.9, "Bi": 15.5, "O": 12.7}}, "ground_state": {"method": "r²SCAN", "program": "our DFT code", "energy_above_hull_meV_per_atom": 0, "magnetic_order": "none"}, "run_times": {"this_property": ["Our DFT code, r²SCAN single point with Bader charges (24 atoms, 96 k-points): 76 s on 4 vCPUs (AMD EPYC)."]}}